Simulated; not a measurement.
{"formula": "RbIn(SeO4)2", "space_group": "R-3", "property": "spin–orbit splittings at the band edges", "method": {"name": "r²SCAN with spin–orbit coupling", "program": "dft", "known_error": "In our tests on 11 semiconductors with no atom heavier than tellurium, r²SCAN's split-off energies were typically 5% under the measured ones (in Carrier and Wei, arXiv:cond-mat/0403409), while its gaps are usually too narrow, and its spin splittings have had only one test against measurement (Sakano et al., arXiv:1205.3005)."}, "notes": ["The bands, and so the gap, were made self-consistent with spin–orbit coupling, with no atom moved.", "The crystal has an inversion, which with time reversal keeps every level twofold, so no band's spins are split.", "Coordinates of k are in the reciprocal axes of the conventional cell.", "The remaining notes are on the crystal's structure and ground state.", "The gap in r²SCAN is typically 20 to 30% too narrow, by our tests."], "values": {"r²SCAN_gap_without_the_coupling_eV": 3.75, "r²SCAN_gap_with_the_coupling_eV": 3.75, "valence_top_at": "zone-boundary point k = (0, 0, 1.5)", "conduction_bottom_at": "Γ", "valence_spin_splitting_meV": 0, "valence_spin_splitting_coefficient_α_eV_Å": 0, "conduction_spin_splitting_meV": 0, "conduction_spin_splitting_coefficient_α_eV_Å": 0}, "structure": {"cell": {"a": 5.094, "c": 25.659}, "sites": [["Rb", "3a", 0, 0, 0], ["In", "3b", 0, 0, 0.5], ["Se", "6c", 0, 0, 0.2382], ["O", "6c", 0, 0, 0.3012], ["O", "18f", 0.012, 0.3127, 0.2167]], "relaxed_in": "r²SCAN", "starting_structure": "a calculated one, made by putting other elements into a structure from the Materials Project or the Crystallography Open Database and relaxing it with the learned potential PET-OMat"}, "ground_state": {"method": "r²SCAN", "program": "dft", "energy_above_hull_meV_per_atom": 0, "magnetic_order": "none"}, "notes_on_the_results": {"notes": ["Without the coupling, neither edge is a threefold level that lies clear of the other bands, so no split-off energy is given."]}, "run_times": {"this_property": ["r²SCAN+SOC single point with band energies (12 atoms, 49 k-points, with a search for the band edges over many further k-points): 5 s on 16 vCPUs (AMD EPYC)."]}}